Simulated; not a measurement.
{"formula": "Pd9PtSn2", "space_group": "P4/mmm", "property": "plasma frequency and Fermi velocity", "method": {"name": "r²SCAN", "program": "The DFT code and BoltzTraP2 26.3.1", "known_error": "In our tests on 28 metals, its plasma frequencies missed the measured ones by 13% in the median and were mostly too high, most of all in the magnets Fe and FeSn, at 1.7 and 2.6 times the measured."}, "notes": ["BoltzTraP2 interpolated the bands from 4760 irreducible k-points. The sums over the Fermi surface are at 300 K, without spin–orbit coupling. The plasma frequency is Drude's, unscreened. All electrons are taken to have one mean free path λ, which isn't calculated. Correlations that make electrons heavier are left out."], "values": {"plasma_frequency_eV": 3.16, "rms_fermi_velocity_1e5_m_per_s": 3.14, "resistivity_times_mean_free_path_1e-16_ohm_m2": 18.2, "lowest_plasma_frequency_eV": 2.74, "highest_plasma_frequency_eV": 3.35, "resistivity_times_mean_free_path_along_best_axis_1e-16_ohm_m2": 17.0, "resistivity_times_mean_free_path_along_worst_axis_1e-16_ohm_m2": 21.1}, "structure": {"cell": {"a": 3.996, "c": 11.764}, "sites": [["Pd", "1a", 0, 0, 0], ["Pd", "2e", 0, 0.5, 0.5], ["Pd", "2g", 0, 0, 0.3314], ["Pd", "4i", 0, 0.5, 0.1651], ["Pt", "1c", 0.5, 0.5, 0], ["Sn", "2h", 0.5, 0.5, 0.3291]], "relaxed_in": "r²SCAN", "starting_structure": "a calculated one from the Alexandria database"}, "ground_state": {"method": "r²SCAN", "program": "dft", "energy_above_hull_meV_per_atom": 23, "magnetic_order": "none"}, "notes_on_the_results": {"notes": ["The plasma frequency is 3.35 eV in the ab plane and 2.74 along c, with a root mean square of 3.16. On their own k-mesh, these sums have 0.61 states per eV and atom at the Fermi level.", "The resistivity times λ is 17.0 × 10⁻¹⁶ Ω m² in the ab plane and 21.1 along c, with a harmonic mean of 18.2."]}, "run_times": {"this_property": ["r²SCAN single point with band energies (12 atoms, 256 k-points, bands at 50 k-points): 24 s on 4 vCPUs (AMD EPYC).", "r²SCAN single point with band energies, 18 runs (12 atoms, 256 k-points): from 14 s (bands at 288 k-points) to 46 s (bands at 320 k-points) on 16 vCPUs, summing to 7.6 min.", "BoltzTraP2, band interpolation and Boltzmann transport, 5 runs (12 atoms, 11 bands): from 4 s (50 irreducible k-points) to 24 s (1,734 irreducible k-points) on 4 vCPUs (AMD EPYC), summing to 45 s.", "BoltzTraP2, band interpolation and Boltzmann transport (12 atoms, 11 bands, 4,760 irreducible k-points): 1.9 min on 32 vCPUs (Intel Xeon).", "Together these used 3.1 vCPU-hours."]}}